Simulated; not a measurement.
{"material": "amorphous SiO₂/largely crystalline HfO₂ with an oxide layer of 75% U and 25% Te", "family": "dipole layers between amorphous silica and largely crystalline hafnia", "design": {"dopant": "Te", "codopant": "U", "share": 75}, "added_cations_1e14_per_cm2": {"Te": 1.81, "U": 5.44}, "method": "Learned potentials made this structure. NEP89 quenched the two films, and PET-MAD relaxed them, and then, with every mass set to 25 u, melted the middle of the stack at 5000 K, held it at 3200 K for 4.5 ps, cooled it to 1400 K in 9 ps and then to 100 K, and relaxed it. r²SCAN at 500 eV (PAW, Γ point, dipole correction) then relaxed it for up to 12 steps, towards 0.12 eV/Å. Atoms tagged 0 stayed where the potentials put them, and those tagged 2 moved as one body. The undoped stacks' and crystalline oxides' values were calculated beforehand in the DFT code, with the same PAW files. A threshold shift is the vacuum step of a blank, which is the same stack with a layer of HfO₂, less this stack's.", "check_against_measurements": "This method missed its check: for six elements, differences between mean shifts were 0.32 V off, where 0.25 was allowed and predicting no change gives 0.44. That supports a large change's direction, and not its size. The other quantities are unchecked. No measured shift was compared for Te. No measured shift was compared for U.", "limits": "There is no silicon channel, gate metal or fixed charge, and the layer was put at the interface by hand. The potentials have no explicit long-range electrostatics. PET-MAD's energies favour large dipoles more than r²SCAN's do, so it probably exaggerates differences between layers. The slab's free faces can set its gap. The melt's height is fixed by an assumed volume for each oxide, which the added thickness mostly repeats.", "note": "This is one small glass. Its step scatters from glass to glass by 0.6 to 1.2 V, depending on the layer, so only the mean of many is a prediction. A state's shares are as the DFT code divides it among the atoms, and another division would give other shares.", "zero_of_the_shifts": "The blank only adds HfO₂ to HfO₂, which should shift nothing, yet its vacuum step lies 0.26 ± 0.05 V from that of the stack with no layer, for an unknown cause. So the zero of these shifts is unsure by about that much, and those from the blank were mostly more negative than the measured ones.", "threshold_shift_of_all_cells_V": {"mean": -0.305, "standard_error": 0.071, "cells": 121, "mean_from_the_stack_with_no_layer": -0.029}, "r2SCAN": {"vacuum_step_hafnia_less_silica_eV": -2.489, "slab_gap_eV": 0.719, "highest_filled_state_shares": {"O": 0.77, "Si": 0.02, "Hf": 0.0, "U": 0.21, "Te": 0.0}, "lowest_empty_state_shares": {"O": 0.13, "Si": 0.0, "Hf": 0.01, "U": 0.86, "Te": 0.0}, "threshold_shift_V": 0.919, "largest_force_left_eV_per_angstrom": 0.069, "dopants": {"Te": {"effective_coordination_number": 3.0, "oxygen_bond_angstrom": 1.865, "share_of_its_oxygens_on_Si": 0.33, "share_of_its_oxygens_on_Hf": 0.33}, "U": {"effective_coordination_number": 4.43, "oxygen_bond_angstrom": 2.0, "share_of_its_oxygens_on_Si": 0.18, "share_of_its_oxygens_on_Hf": 0.54}}, "Si_O_Si_bridges": 44, "oxygens_on_one_Si": 8, "O_O_bonds": 0}, "structure_from_the_learned_potentials": {"cell_angstrom": [10.5, 10.5, 30.0], "elements": "O Si Si O O Si Si O O Si O O O O O O Si Si O O O O O Si O O O O O Si O O Si Si Si O O O O O Si O Si O O Si O Si O O O O O O Si Si Si O Si O Si O O O O O Si Si Si O O O O O O O Hf O O Hf Hf O Hf O Hf O O Hf O O O Hf O O Hf O Hf O O Hf O O O O Hf O O O Hf Hf O O O Hf O Hf O Hf O O O Hf O Hf O Hf O O O Hf O O Hf O O Hf O Hf O O O Hf O O O O O O O O O O O O U O O O U O U U O O O Te O U O U Te O O O", "tags": "011101101001001000001100111100000101100011010011010001100011010011011000122121121211212112122221111211222212211222212111211221121211122122112122111111111111111111111111111111", "positions_angstrom": [[3.617, 1.126, 7.155], [0.474, 10.388, 12.63], [7.97, 0.51, 11.645], [8.15, 0.792, 10.056], [2.63, 7.328, 5.328], [7.121, 5.802, 11.288], [1.422, 1.606, 10.525], [6.095, 4.151, 5.565], [7.102, 7.118, 12.238], [1.507, 3.139, 5.951], [9.418, 0.23, 5.782], [1.976, 8.344, 9.777], [2.141, 4.634, 5.712], [0.182, 6.115, 5.774], [6.044, 2.894, 9.986], [10.441, 2.784, 5.618], [6.279, 2.517, 5.755], [1.749, 6.162, 6.104], [7.219, 9.412, 6.633], [8.988, 1.961, 7.705], [0.88, 0.384, 14.117], [9.438, 0.34, 12.313], [2.459, 2.173, 5.054], [8.832, 9.543, 6.734], [4.175, 9.558, 21.275], [5.026, 8.272, 10.999], [0.608, 5.156, 10.126], [8.38, 6.7, 17.501], [9.32, 8.074, 6.338], [2.61, 7.685, 8.424], [4.846, 8.746, 6.095], [6.202, 2.205, 7.354], [6.778, 5.261, 6.555], [6.097, 8.422, 12.233], [9.443, 6.507, 6.71], [0.19, 1.275, 9.548], [7.218, 1.861, 12.174], [1.699, 2.822, 7.546], [9.465, 6.393, 8.341], [7.808, 2.2, 5.303], [1.163, 7.919, 11.156], [6.025, 6.074, 10.131], [3.26, 8.761, 5.871], [8.54, 5.486, 10.627], [5.09, 1.649, 5.038], [9.194, 1.832, 6.08], [2.778, 1.677, 9.644], [1.332, 1.728, 14.91], [9.324, 9.931, 8.233], [10.187, 7.508, 10.609], [3.969, 6.852, 8.737], [2.619, 8.9, 7.349], [6.53, 4.688, 8.055], [0.713, 8.818, 12.442], [6.206, 2.981, 11.591], [3.077, 2.262, 8.182], [6.088, 8.315, 7.001], [6.265, 6.781, 6.511], [9.849, 6.096, 9.886], [1.587, 0.414, 11.582], [3.602, 1.123, 5.524], [6.649, 4.457, 12.074], [8.343, 5.433, 6.211], [1.749, 6.509, 7.711], [6.992, 9.761, 11.987], [6.549, 7.82, 19.34], [5.746, 3.326, 8.432], [9.282, 0.896, 8.909], [5.211, 7.371, 9.661], [5.972, 8.356, 8.634], [3.092, 10.142, 5.021], [4.138, 3.494, 8.282], [3.912, 7.932, 19.192], [0.337, 7.892, 22.956], [0.386, 9.644, 24.91], [6.041, 10.444, 19.172], [1.752, 9.642, 23.435], [8.993, 7.735, 20.35], [9.08, 3.697, 17.091], [7.0, 2.635, 23.454], [7.794, 6.235, 19.514], [5.589, 0.89, 22.965], [7.952, 9.519, 19.551], [3.682, 0.817, 19.199], [9.592, 4.386, 24.546], [9.691, 2.734, 21.066], [8.444, 9.639, 24.976], [8.116, 2.922, 19.776], [2.368, 9.262, 17.275], [8.112, 4.385, 23.167], [5.991, 6.192, 15.302], [7.0, 6.136, 23.453], [3.187, 9.64, 24.97], [8.446, 6.139, 24.976], [1.751, 2.641, 23.433], [6.798, 9.567, 21.354], [1.274, 7.477, 16.548], [5.226, 8.352, 13.59], [6.727, 6.106, 21.329], [7.004, 9.637, 23.449], [1.271, 9.698, 21.348], [4.088, 4.232, 19.109], [5.63, 2.635, 24.926], [5.585, 4.385, 22.967], [1.75, 6.142, 23.435], [2.866, 7.892, 23.151], [7.795, 9.393, 17.555], [8.115, 7.887, 23.162], [9.59, 7.888, 24.545], [0.39, 4.346, 20.858], [8.44, 4.66, 14.481], [5.586, 7.881, 22.967], [8.445, 2.635, 24.979], [9.592, 0.889, 24.544], [5.631, 6.134, 24.926], [2.811, 2.592, 19.615], [0.335, 4.39, 22.954], [5.254, 7.915, 20.895], [9.571, 0.962, 16.964], [1.791, 1.34, 16.387], [0.388, 2.641, 24.911], [0.746, 0.069, 17.584], [6.8, 2.72, 21.253], [4.333, 4.389, 24.548], [5.63, 9.638, 24.917], [0.443, 8.046, 20.581], [1.345, 6.213, 21.194], [2.869, 0.89, 23.149], [10.254, 9.695, 19.377], [4.334, 7.888, 24.548], [1.617, 4.326, 19.24], [5.175, 8.425, 16.51], [5.18, 0.638, 20.873], [2.865, 4.394, 23.152], [0.386, 6.139, 24.912], [0.08, 0.872, 20.758], [0.34, 0.895, 22.954], [4.335, 0.888, 24.546], [2.613, 7.692, 14.938], [8.599, 0.858, 20.11], [8.117, 0.888, 23.159], [5.39, 4.336, 20.824], [3.188, 2.64, 24.962], [3.188, 6.142, 24.967], [8.186, 9.211, 14.734], [6.742, 4.492, 19.318], [1.038, 5.295, 16.362], [4.77, 0.665, 16.575], [9.258, 4.844, 19.846], [4.772, 2.695, 12.424], [4.286, 2.557, 21.012], [7.278, 2.07, 18.116], [10.076, 6.993, 15.295], [10.387, 8.897, 16.781], [4.434, 9.828, 17.791], [4.169, 6.067, 20.906], [1.198, 7.243, 18.749], [1.089, 1.446, 19.117], [1.866, 4.78, 11.873], [2.157, 6.859, 11.855], [10.036, 4.811, 15.293], [2.964, 6.065, 19.092], [3.312, 4.531, 10.837], [1.649, 2.641, 21.296], [1.113, 2.858, 11.466], [8.206, 2.128, 16.499], [0.544, 5.046, 13.223], [4.399, 7.014, 15.064], [2.603, 2.444, 14.057], [8.338, 8.09, 16.123], [4.326, 3.205, 14.203], [0.122, 2.778, 14.881], [3.705, 4.943, 13.903], [3.224, 6.375, 17.102]]}, "structure_after_r2SCAN": {"cell_angstrom": [10.5, 10.5, 30.0], "elements": "O Si Si O O Si Si O O Si O O O O O O Si Si O O O O O Si O O O O O Si O O Si Si Si O O O O O Si O Si O O Si O Si O O O O O O Si Si Si O Si O Si O O O O O Si Si Si O O O O O O O Hf O O Hf Hf O Hf O Hf O O Hf O O O Hf O O Hf O Hf O O Hf O O O O Hf O O O Hf Hf O O O Hf O Hf O Hf O O O Hf O Hf O Hf O O O Hf O O Hf O O Hf O Hf O O O Hf O O O O O O O O O O O O U O O O U O U U O O O Te O U O U Te O O O", "tags": "011101101001001000001100111100000101100011010011010001100011010011011000122121121211212112122221111211222212211222212111211221121211122122112122111111111111111111111111111111", "positions_angstrom": [[3.617, 1.126, 7.155], [0.502, 10.306, 12.591], [8.005, 0.496, 11.627], [8.163, 0.787, 10.048], [2.63, 7.328, 5.328], [7.133, 5.773, 11.254], [1.441, 1.549, 10.505], [6.095, 4.151, 5.565], [7.147, 7.104, 12.196], [1.507, 3.139, 5.951], [9.418, 0.23, 5.782], [1.962, 8.344, 9.767], [2.141, 4.634, 5.712], [0.182, 6.115, 5.774], [6.075, 2.874, 9.975], [10.441, 2.784, 5.618], [6.279, 2.517, 5.755], [1.749, 6.162, 6.104], [7.219, 9.412, 6.633], [8.988, 1.961, 7.705], [0.939, 0.327, 14.067], [9.466, 0.266, 12.297], [2.459, 2.173, 5.054], [8.832, 9.543, 6.734], [4.123, 9.613, 21.051], [5.033, 8.25, 10.995], [0.614, 5.063, 10.089], [8.296, 6.718, 17.323], [9.32, 8.074, 6.338], [2.61, 7.685, 8.424], [4.846, 8.746, 6.095], [6.202, 2.205, 7.354], [6.778, 5.261, 6.555], [6.143, 8.408, 12.18], [9.443, 6.507, 6.71], [0.189, 1.29, 9.544], [7.295, 1.866, 12.173], [1.699, 2.822, 7.546], [9.465, 6.393, 8.341], [7.808, 2.2, 5.303], [1.196, 7.86, 11.142], [6.027, 6.065, 10.118], [3.26, 8.761, 5.871], [8.544, 5.423, 10.601], [5.09, 1.649, 5.038], [9.194, 1.832, 6.08], [2.793, 1.642, 9.633], [1.387, 1.707, 14.795], [9.324, 9.931, 8.233], [10.223, 7.408, 10.636], [3.969, 6.852, 8.737], [2.619, 8.9, 7.349], [6.53, 4.688, 8.055], [0.758, 8.732, 12.455], [6.254, 2.957, 11.57], [3.077, 2.262, 8.182], [6.088, 8.315, 7.001], [6.265, 6.781, 6.511], [9.859, 6.031, 9.863], [1.588, 0.31, 11.512], [3.602, 1.123, 5.524], [6.633, 4.45, 12.061], [8.343, 5.433, 6.211], [1.749, 6.509, 7.711], [7.007, 9.759, 11.96], [6.468, 7.846, 19.134], [5.746, 3.326, 8.432], [9.29, 0.898, 8.896], [5.216, 7.362, 9.645], [5.972, 8.356, 8.634], [3.092, 10.142, 5.021], [4.138, 3.494, 8.282], [3.82, 7.978, 19.012], [0.265, 7.915, 22.743], [0.314, 9.666, 24.698], [5.975, 10.467, 18.955], [1.68, 9.665, 23.223], [8.915, 7.737, 20.148], [9.075, 3.718, 16.858], [6.928, 2.658, 23.242], [7.72, 6.251, 19.288], [5.517, 0.913, 22.753], [7.886, 9.538, 19.323], [3.639, 0.857, 18.96], [9.52, 4.409, 24.334], [9.611, 2.745, 20.852], [8.372, 9.662, 24.763], [8.041, 2.935, 19.55], [2.28, 9.272, 17.1], [8.04, 4.408, 22.955], [5.993, 6.16, 15.235], [6.928, 6.159, 23.241], [3.115, 9.663, 24.758], [8.374, 6.162, 24.763], [1.679, 2.664, 23.22], [6.732, 9.592, 21.139], [1.208, 7.49, 16.329], [5.296, 8.313, 13.565], [6.647, 6.125, 21.114], [6.932, 9.66, 23.237], [1.196, 9.708, 21.138], [3.998, 4.284, 18.893], [5.558, 2.658, 24.714], [5.513, 4.408, 22.755], [1.678, 6.165, 23.223], [2.794, 7.915, 22.939], [7.756, 9.435, 17.342], [8.043, 7.91, 22.95], [9.518, 7.911, 24.333], [0.299, 4.351, 20.653], [8.449, 4.55, 14.281], [5.514, 7.904, 22.754], [8.373, 2.658, 24.767], [9.52, 0.911, 24.332], [5.559, 6.156, 24.714], [2.726, 2.608, 19.385], [0.263, 4.413, 22.742], [5.198, 7.966, 20.697], [9.524, 1.002, 16.752], [1.789, 1.379, 16.311], [0.316, 2.664, 24.699], [0.654, 0.081, 17.392], [6.714, 2.721, 21.029], [4.262, 4.412, 24.335], [5.558, 9.66, 24.704], [0.351, 8.065, 20.383], [1.293, 6.23, 20.964], [2.797, 0.912, 22.937], [10.164, 9.704, 19.186], [4.262, 7.911, 24.335], [1.526, 4.341, 19.035], [5.111, 8.395, 16.358], [5.132, 0.692, 20.655], [2.793, 4.417, 22.939], [0.314, 6.162, 24.7], [-0.003, 0.883, 20.564], [0.268, 0.918, 22.741], [4.263, 0.911, 24.334], [2.623, 7.663, 14.788], [8.518, 0.881, 19.898], [8.045, 0.91, 22.947], [5.322, 4.357, 20.614], [3.116, 2.663, 24.75], [3.116, 6.165, 24.755], [8.168, 9.283, 14.6], [6.659, 4.504, 19.11], [1.046, 5.356, 16.167], [4.705, 0.575, 16.346], [9.168, 4.86, 19.658], [4.836, 2.624, 12.411], [4.197, 2.595, 20.786], [7.253, 2.111, 17.859], [9.983, 7.006, 15.118], [10.3, 8.884, 16.605], [4.342, 9.809, 17.616], [4.097, 6.098, 20.695], [1.123, 7.25, 18.538], [1.019, 1.435, 18.942], [1.924, 4.716, 11.781], [2.238, 6.789, 11.762], [10.061, 4.801, 15.055], [2.863, 6.084, 18.93], [3.386, 4.423, 10.787], [1.578, 2.67, 21.082], [1.183, 2.782, 11.497], [8.188, 2.178, 16.257], [0.551, 5.086, 13.135], [4.396, 6.96, 14.931], [2.707, 2.343, 13.982], [8.255, 8.09, 15.923], [4.394, 3.128, 14.166], [0.195, 2.774, 14.7], [3.754, 4.856, 13.879], [3.224, 6.363, 16.977]]}, "run_times": ["melt and quench of 2 cells with the learned potential PET-MAD, 64 runs (174 atoms): 2,227 to 6,177 s each on 4 vCPUs (AMD EPYC, Intel Xeon).", "r²SCAN relaxation, 127 runs (174 atoms): 573 to 6,241 s each on 16 vCPUs (AMD EPYC, Intel Xeon).", "HSE06 single point, 4 runs (174 atoms): 844 to 1,177 s each on 16 vCPUs (AMD EPYC)."]}